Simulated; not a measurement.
{"formula": "Sr2LaCu3O6", "space_group": "P4/mmm", "property": "altermagnetism and spin splitting", "method": {"name": "r²SCAN+U (U = 3 eV on Cu)", "program": "dft", "known_error": "Its classing of a given order agreed with a second analysis for all 137 antiferromagnets in our tests, so it is as sure as the calculated order and structure."}, "notes": ["The remaining notes are on the crystal's structure and ground state.", "In our tests on ten oxides and oxychlorides of divalent Cu, the gap in r²SCAN with a U missed measured ones by 0.4 eV on average, and was from 1.0 too narrow to 0.4 too wide.", "r²SCAN+U can choose the wrong magnetic order, or give one to a crystal that really has none."], "structure": {"cell": {"a": 3.847, "c": 11.712}, "sites": [["Sr", "2g", 0, 0, 0.3044], ["La", "1a", 0, 0, 0], ["Cu", "1d", 0.5, 0.5, 0.5], ["Cu", "2h", 0.5, 0.5, 0.1567], ["O", "2h", 0.5, 0.5, 0.3458], ["O", "4i", 0, 0.5, 0.1377]], "relaxed_in": "r²SCAN+U (U = 3 eV on Cu)", "starting_structure": "a calculated one from the Alexandria database"}, "values": {"is_altermagnet": false, "largest_spin_moment_within_a_sphere_μB": 0.6}, "ground_state": {"method": "r²SCAN+U", "program": "dft", "energy_above_hull_meV_per_atom": 36, "magnetic_order": "antiferromagnetic"}, "notes_on_the_results": {"notes": ["In the calculated order, spins are opposed in all of the Cu2–Cu2 pairs at 3.67 Å and in all at 3.85 Å. An element's sites are numbered as they come in the structure. The real crystal's pattern can be another.", "It isn't an altermagnet, since a translation takes one spin's atoms to the other's, which makes the two spins' bands the same at every k-point. None of the orders that were searched is one."]}}